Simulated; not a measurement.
{"formula": "LuAu2", "space_group": "I4/mmm", "property": "relaxed structure and ground state", "method": {"name": "vdW-DF2", "program": "VASP 6.6.1", "in_general": "The crystal is relaxed with density functional theory in VASP, a plane-wave PAW code, using vdW-DF2, a nonlocal van der Waals functional, with spin. DFT starts from a learned potential's guess (PET-MAD or PET-OMat) where that lies near the starting structure, and from the starting structure too where the guess goes far. A few collinear magnetic orders are tried wherever a moment survives, and the relaxation keeps the starting symmetry unless such an order lowers it. All this is at 0 K, for perfectly ordered crystals, without zero-point energy, spin–orbit coupling or a Hubbard U. VASP gives the energies, forces and stresses, and our own optimiser moves the atoms and the cell, with the stress corrected for the finite cutoff."}, "structure": {"cell": {"a": 3.82, "c": 9.231}, "sites": [["Lu", "2a", 0, 0, 0], ["Au", "4e", 0, 0, 0.3382]], "relaxed_in": "vdW-DF2", "starting_structure": "a calculated one from the Materials Project", "before_relaxation": {"space_group": "I4/mmm", "cell": {"a": 3.645, "c": 8.897}, "sites": [["Lu", "2a", 0, 0, 0], ["Au", "4e", 0, 0, 0.3361]]}}, "values": {"volume_Å3_per_atom": 22.45, "density_g_per_cm3": 14.03, "formation_energy_eV_per_atom": -0.893, "band_gap_eV": 0.0, "magnetic_order": "none"}, "notes_on_the_results": {"notes": ["Relaxed LuAu₂: space group I4/mmm, 3 atoms in the primitive cell, 22.45 Å³ per atom, 14.03 g/cm³", "Neighbours: Lu has 10 Au (8 at 3.09 and 2 at 3.12 Å). Au has 5 Au (1 at 2.99 and 4 at 3.15 Å) and 5 Lu (4 at 3.09 and 1 at 3.12 Å). The shortest Lu–Lu distance is 3.82 Å.", "Formation energy: −0.893 eV per atom, from hcp Lu (space group P6_3/mmc) and fcc Au (space group Fm-3m).", "Magnetism: no moments. No lower state came from starting with parallel spins.", "Band gap (vdW-DF2): none, so it is a metal. The density of states at the Fermi level, averaged over about 0.1 eV, is 0.38 per eV per atom."]}, "run_times": {"this_calculation": ["VASP, vdW-DF2 single point, 3 runs (3 atoms, light settings): from 24 s (75 k-points, spin-polarised) to 36 s (400 k-points, spin-polarised) on 16 vCPUs, summing to 86 s.", "The learned potential PET-OMat, finite-difference Hessian to precondition DFT's relaxation, 2 runs (3 atoms): 8 to 9 s each on 4 vCPUs (AMD EPYC).", "VASP, vdW-DF2 relaxation, 2 runs (3 atoms, 4 steps): 1.8 min (288 k-points) and 7.1 min (1,600 k-points) on 16 vCPUs.", "VASP, vdW-DF2 single point with band energies (3 atoms, 600 k-points, bands at 153 k-points): 63 s on 16 vCPUs (AMD EPYC).", "Together these used 3.1 vCPU-hours."]}}